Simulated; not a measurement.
{"formula": "Na2MgSe2", "space_group": "Ibam", "property": "relaxed structure and formation energy", "method": {"name": "r²SCAN+rVV10", "program": "dft"}, "notes": ["A learned potential took the relaxation's first steps, and DFT finished it. No distortion of lower symmetry was looked for, except any that an order of spins or orbitals brings, so the crystal may be unstable against one.", "The hull is built from a list of measured and predicted phases of these elements, in the same method. Most of those were relaxed by a learned potential and then loosely by DFT, which in a few left the potential's cell as it was.", "The formation energy is relative to bcc Na, hcp Mg and trigonal Se.", "The gap in r²SCAN+rVV10 is typically 20 to 30% too narrow, by our tests."], "values": {"formation_energy_eV_per_atom": -1.331, "energy_above_hull_meV_per_atom": 31, "cohesive_energy_eV_per_atom": 3.23, "band_gap_eV": 2.84, "gap_is_direct": true, "least_direct_gap_eV": 2.84, "density_g_per_cm3": 3.04, "volume_Å3_per_atom": 24.91, "magnetic_order": "none", "dimensions_of_bonding": 3, "is_polar": false, "nearest_neighbours_Å": {"Mg–Se": 2.56, "Na–Se": 2.86}, "neighbours": {"Na": "5 Se at 2.86 to 3.30 Å [NaSe₅ square pyramid]", "Mg": "4 Se at 2.56 Å [MgSe₄ tetrahedron, angles 104 to 120°]", "Se": "2 Mg at 2.56 Å (76° apart) and 5 Na at 2.86 to 3.30 Å"}, "shortest_distances_of_other_pairs_Å": {"Mg–Mg": 3.14, "Na–Mg": 3.39, "Na–Na": 3.68}, "lowest_mixture_of_other_formulas": [{"formula": "Na4Mg3Se5", "space_group": "Pnma", "share_of_atoms": 0.8, "formation_energy_eV_per_atom": -1.379, "structure_is_by_analogy": true}, {"formula": "Na2Se", "space_group": "Fm-3m", "share_of_atoms": 0.2, "formation_energy_eV_per_atom": -1.253, "structure_is_from": "the Materials Project"}], "energy_above_that_mixture_meV_per_atom": 22}, "structure": {"cell": {"a": 6.982, "b": 11.354, "c": 6.284}, "sites": [["Na", "8j", 0.1368, 0.3587, 0], ["Mg", "4a", 0, 0, 0.25], ["Se", "8j", 0.2246, 0.1127, 0]], "relaxed_in": "r²SCAN+rVV10", "before_relaxation": {"source": "a calculated one, made by putting other elements into a structure from the Materials Project or the Crystallography Open Database and relaxing it with the learned potential PET-OMat", "space_group": "Ibam", "cell": {"a": 7.112, "b": 11.437, "c": 6.442}, "sites": [["Na", "8j", 0.1345, 0.3591, 0], ["Mg", "4a", 0, 0, 0.25], ["Se", "8j", 0.2228, 0.1112, 0]]}}, "notes_on_the_results": {"notes": ["Through its 5 Se, Na shares edges with 7 Na and 2 Mg, and corners with 6 Na (Na–Se–Na 96 to 174°) and 6 Mg. Through its 4 Se, Mg shares edges with 4 Na and 2 Mg, and corners with 12 Na.", "The crystal lies 31 meV per atom above another structure of this formula, one from our own calculations in space group P2_1/c. That structure has a formation energy of −1.363 eV per atom and 24.2 Å³ per atom, and is listed with 20 atoms in its primitive cell. On its own mesh of k-points, that structure's gap is 2.8 eV in r²SCAN+rVV10.", "The relaxed crystal is itself among the listed phases, one built by analogy with a form of Na₂ZnSe₂.", "No moments survive from a start with parallel spins.", "The band gap is direct, at Γ."], "on_the_method": {"known_error": "On compounds with a large volume per atom in our tests, it missed measured formation enthalpies by 0.06 eV per atom and volumes by 1.7% on average. Its competing phases and elements may have used any of our builds. Put on one zero, their energies agreed within 0.13 meV per atom in nine of ten, but about one magnetic run in fifty ended in another state."}}, "run_times": {"relaxation_and_ground_state": ["The learned potential PET-MAD, first guess at the structure, which DFT may not use (10 atoms): 9 s on 4 vCPUs (Intel Xeon).", "r²SCAN+rVV10 single point, 2 runs (10 atoms): 7 s (144 k-points) and 15 s (32 k-points, spin-polarised) on 4 vCPUs.", "r²SCAN+rVV10 relaxation (10 atoms, 32 k-points, 6 steps): 10 s on 4 vCPUs (Intel Xeon).", "r²SCAN+rVV10 single point with band energies (10 atoms, 36 k-points, bands at 65 k-points): 4 s on 16 vCPUs (AMD EPYC).", "r²SCAN+rVV10 single point with band energies (10 atoms, 36 k-points, bands at 12 k-points): 10 s on 4 vCPUs (Intel Xeon).", "Together these used 4.5 vCPU-minutes."]}}